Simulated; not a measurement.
{"formula": "Ba2AgAu3Sn4", "space_group": "P-4m2", "property": "Bader charges", "method": {"name": "r²SCAN, with Bader's analysis of the density", "program": "our DFT code", "known_error": "In our tests on over 100 crystals, our DFT code's and VASP's mean charges of an element differed by 0.01 e in the median, and by about 0.3 e at most, in perchlorates, where our DFT code's match a calculation with all the electrons."}, "notes": ["Sites are numbered by element in the order of the structure's list, and are given only where an element's atoms differ by 0.05 e or more.", "A Bader charge is not an oxidation state: in a salt it's usually smaller, and in an alloy it also counts how the atoms share the space.", "Our own script averages the atoms' charges, and gives any maximum of the density on a bond between two like atoms of a non-metal or metalloid to those atoms.", "Electrons between the atoms, as in an electride, count as an atom's unless the density has a maximum there.", "The values leave out spin–orbit coupling."], "structure": {"cell": {"a": 4.823, "c": 11.333}, "sites": [["Ba", "2g", 0, 0.5, 0.2441], ["Ag", "1a", 0, 0, 0], ["Au", "1b", 0.5, 0.5, 0], ["Au", "2g", 0, 0.5, 0.6303], ["Sn", "1c", 0.5, 0.5, 0.5], ["Sn", "1d", 0, 0, 0.5], ["Sn", "2g", 0, 0.5, 0.8736]], "relaxed_in": "r²SCAN", "starting_structure": "a calculated one from the Alexandria database"}, "values": {"mean_charges_e": {"Ba": 1.31, "Ag": -0.38, "Au": -1.03, "Sn": 0.21}, "charges_of_unlike_sites_e": {"Au1": -0.9, "Au2": -1.09, "Sn1": 0.29, "Sn2": 0.3, "Sn3": 0.12}, "mean_basin_volumes_Å3": {"Ba": 27.2, "Ag": 23.2, "Au": 28.4, "Sn": 25.1}}, "ground_state": {"method": "r²SCAN", "program": "our DFT code", "energy_above_hull_meV_per_atom": 0, "magnetic_order": "none"}, "run_times": {"this_property": ["Our DFT code, r²SCAN single point with Bader charges (10 atoms, 300 k-points): 49 s on 4 vCPUs (AMD EPYC)."]}}